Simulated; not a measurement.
{"formula": "CsSrTaO4", "space_group": "P2_1/m", "property": "band gap", "method": {"name": "HSE06, without phonons or spin–orbit coupling, but for the values that name the coupling", "program": "dft"}, "notes": ["HSE06's band edges were sought on its k-mesh, at points where the ground state's bands lie at or near their edges, and where its own levels pointed to a narrower gap. So a place that symmetry doesn't fix is usually taken from those bands, and is only rough.", "The change that spin–orbit coupling makes to the gap is from HSE06 made self-consistent with it.", "Coordinates of k are in the reciprocal axes of the conventional cell."], "structure": {"cell": {"a": 6.432, "b": 6.381, "c": 7.99, "beta": 106.35}, "sites": [["Cs", "2e", 0.2074, 0.25, 0.4324], ["Sr", "2e", 0.3017, 0.25, 0.9497], ["Ta", "2e", 0.7685, 0.25, 0.847], ["O", "2e", 0.9409, 0.25, 0.696], ["O", "2e", 0.9652, 0.25, 0.0633], ["O", "4f", 0.4213, 0.5247, 0.1719]], "relaxed_in": "r²SCAN", "starting_structure": "a calculated one from the Alexandria database"}, "values": {"band_gap_eV": 5.59, "gap_type": "indirect, but nearly direct", "valence_top_at": "near k = (0.27, 0, 0.4)", "conduction_bottom_at": "Γ", "least_direct_gap_eV": 5.61, "least_direct_gap_at": "Γ", "band_gap_with_spin_orbit_eV": 5.57, "least_direct_gap_with_spin_orbit_eV": 5.6}, "ground_state": {"method": "r²SCAN", "program": "dft", "energy_above_hull_meV_per_atom": 101, "band_gap_eV": 4.71, "band_gap_with_spin_orbit_eV": 4.69, "magnetic_order": "none"}, "notes_on_the_results": {"on_the_method": {"known_error": "In our tests on 35 oxides of early transition metals to which it gave over 4 eV, HSE06's gap was always wider than the measured one, mostly an edge of absorption, by 1.0 eV on average."}}, "run_times": {"this_property": ["HSE06 single point with band energies, 2 runs (14 atoms): 10 s (18 k-points, bands at 1 k-point) and 16 s (3×3×3 k-mesh, bands at 8 k-points) on 16 vCPUs (Intel Xeon).", "HSE06+SOC single point with band energies (14 atoms, 18 k-points, bands at 1 k-point): 93 s on 16 vCPUs (Intel Xeon).", "Together these used 32 vCPU-minutes."]}}